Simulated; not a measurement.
{"film": "amorphous In–Ga–Zn oxide (In:Ga:Zn = 3:1:1)", "defect": "an oxygen vacancy", "method": "Plane-wave PAW DFT in VASP 6.6.1, with the potentials In_d, Ga_d_GW, Zn, O and H, at 450 eV, in a periodic amorphous cell of about 72 metal atoms, made self-consistent at the one k-point (¼, ¼, ¼). Each run begins with a rough one in PBEsol, which in a charged cell gives a BRMIX warning, as it starts from neutral atoms. Every run is a single point at a structure that r²SCAN relaxed in our DFT code, in a cell that a learned potential had quenched. A defect's structure is a minimum from a search about one site. It needn't be the lowest there, nor its charge the stable one. The cell has one defect for about 100 O, and a uniform background cancels any charge. Its O are matched to the perfect film's by the least movement, which also names any vacant site, and a distance from the defect is from the nearest of that site and its H. The O K edge is the absorption of X-rays by one O's 1s electron, in the dipole approximation, as the mean of three polarisations. The cell is made self-consistent, without spin, with a whole 1s electron or half of one taken from that O and from the cell, in the meta-GGA r²SCAN or LAK. With that density held, the empty levels are found at four special k-points. A line's energy is its level, plus the cost in total energy of the whole hole in the same functional, plus one constant for each method, which puts crystalline ZnO's highest peak at 537.6 eV, the median of seven published spectra, which span 1.1 eV. Lines are Gaussians, 1 eV wide at half height, and there are no vibrations or excitations of a second electron. Everything is for 528 to 548 eV. The edge is where the cross-section first reaches 0.25 Mb, the mean energy is weighted by it, and a peak is a maximum that stands out by 3% of the highest. An initial-state shift is the depth of r²SCAN's 1s level with no hole, less the mean in the perfect cell. For that, the levels of the half of the atoms that lie furthest from the defect are aligned with the perfect cell's. The O is the hydroxyl's, or at a vacancy the one within 4 Å whose level the vacancy changes most, up or down. It's compared with the O at the same site of the perfect film. A film's spectrum would be the mean over all its O. In, Ga and Zn count as bonded to O within 2.65, 2.35 and 2.5 Å, and to H within 2.45, 2.2 and 2.25, and H to O within 1.3.", "film's_making": "The film is modelled by 8 cubic, periodic and stoichiometric cells of 168 atoms, with no surface and no hydrogen of their own. A learned potential cooled each from a melt, at 10 K/ps from 1,900 to 700 K, at no pressure. r²SCAN relaxed the cells to zero pressure, though a cube keeps a shear stress of about 1 GPa, and aged them: it put a vacancy (neutral, and +2) or a proton at each O, or a hydride beside each metal atom, relaxed, undid that and relaxed again, and kept any form that was over 0.04 eV lower with no O–O or metal–metal bond. A wider search can still find lower ones. A sputtered or ALD film isn't made so, and its structure may differ.", "known_errors": "At three sites in r²SCAN with a whole hole, a 3×3×3 mesh in place of the four k-points changed the cross-section by 1% on average, and moved the edge and peaks by at most 0.1 eV, though a faint peak can come or go. No larger cell was tried, and no second code has repeated a spectrum.", "lab_check": "Six measured peaks of crystalline β-Ga₂O₃, In₂O₃ and Mg(OH)₂ were compared with our nearest ones. On the scale that we had fixed beforehand, from the highest peaks of ZnO and MgO, r²SCAN's with a whole hole were 1.0 eV off on average, or 30% of the peaks' spacing, which misses our bar of 15%. That matched different peaks of MgO, so after seeing the spectra we set the scale here on ZnO alone. On it the miss is 0.5 eV (15%) with a whole hole in either functional, which is no fresh test. Half a hole does as well on the oxides, but gives no separate first peak in the hydroxide. The heights weren't checked, and we found no measured spectrum of a film like these or of a defect.", "series": "O K edges: oxygen vacancies in amorphous In–Ga–Zn oxide (In:Ga:Zn = 3:1:1)", "cell": {"name": "cell 4, site 160", "atoms_with_no_defect": "In42 Ga14 Zn14 O98", "side_Å": 13.01, "film's_density_g/cm³": 6.27}, "charge": "0", "metals_about_the_vacant_site_in_the_perfect_film": "In3Ga", "atoms_within_4_Å_of_the_defect_or_described_below,_by_their_numbers_in_this_cell,_xyz_in_Å": "the vacant site: 0.00 0.00 0.00; In 34: -0.11 0.92 -1.84; In 24: 1.46 -1.56 -0.03; Ga 51: -0.59 -0.33 2.09; In 7: -1.91 -1.42 -0.58; O 113: 1.25 -0.84 1.99; In 31: 0.62 2.40 0.92; O 105: -2.26 -0.48 1.31; O 166: -2.25 0.41 -1.50; O 106: -0.70 -2.58 0.77; O 158: -1.08 2.55 -0.47; O 135: 1.77 2.07 -0.81; O 123: -0.11 1.38 2.60; Ga 44: -2.85 1.79 -0.49; O 133: 1.41 -2.51 -1.90; O 82: -0.37 -0.33 -3.48; O 87: 3.36 -0.80 -0.72; O 102: 2.68 1.99 1.70; In 4: 3.64 1.17 -0.11; O 137: -1.37 -3.17 -1.73; O 160: -1.09 -1.59 3.42; In 21: 1.95 0.91 3.37", "about_this_form": ["In r²SCAN this form's highest filled level lies over the conduction edge or within 0.3 eV of it, so in a larger cell the band may take its electrons."], "O": "atom 113", "is": "the most changed O within 4 Å", "neighbours_(and_how_many_O_each_metal_has)": "Ga at 1.91 Å (4 O), In at 2.16 Å (5 O), In at 2.18 Å (6 O), In at 2.33 Å (6 O)", "from_the_defect_Å": 2.5, "in_the_perfect_film": "Ga at 1.99 Å (5 O), In at 2.11 Å (6 O), In at 2.15 Å (6 O), In at 2.24 Å (6 O)", "moved_from_there_Å": 0.23, "initial-state_shift_in_r²SCAN_eV": 0.62, "of_which_the_change_from_the_perfect_film_eV": 0.59, "absorption_in_the_perfect_film": {"cross-section_in_Mb_at_every_0.5_eV_from_528_eV": {"r²SCAN, whole hole": "0.00 0.00 0.00 0.00 0.00 0.01 0.02 0.08 0.16 0.28 0.51 0.85 1.17 1.34 1.04 0.65 0.59 0.61 0.60 0.60 0.70 0.86 0.88 0.83 0.82 0.75 0.66 0.63 0.53 0.43 0.35 0.32 0.31 0.26 0.22 0.21 0.23 0.27 0.27 0.25 0.26", "r²SCAN, half a hole": "0.00 0.00 0.00 0.00 0.01 0.03 0.07 0.12 0.18 0.30 0.49 0.75 1.10 1.29 1.08 0.84 0.75 0.72 0.69 0.68 0.78 0.91 1.00 1.08 1.06 0.94 0.92 0.88 0.74 0.57 0.49 0.46 0.37 0.31 0.27 0.27 0.31 0.31 0.28 0.29 0.29", "LAK, whole hole": "0.00 0.00 0.00 0.00 0.00 0.01 0.03 0.08 0.16 0.26 0.49 0.81 1.10 1.31 1.07 0.67 0.58 0.60 0.58 0.57 0.67 0.82 0.83 0.79 0.79 0.72 0.62 0.60 0.53 0.44 0.36 0.33 0.31 0.26 0.22 0.22 0.23 0.26 0.27 0.25 0.26"}, "peaks_in_eV_(and_Mb)": {"r²SCAN, whole hole": "534.4 (1.34), 538.8 (0.89)", "r²SCAN, half a hole": "534.5 (1.29), 539.7 (1.09)", "LAK, whole hole": "534.5 (1.31), 538.7 (0.84)"}, "edge_eV": {"r²SCAN, whole hole": 532.41, "r²SCAN, half a hole": 532.34, "LAK, whole hole": 532.46}, "mean_energy_eV": {"r²SCAN, whole hole": 538.43, "r²SCAN, half a hole": 538.75, "LAK, whole hole": 538.46}}, "absorption_with_the_defect": {"cross-section_in_Mb_at_every_0.5_eV_from_528_eV": {"r²SCAN, whole hole": "0.00 0.00 0.00 0.00 0.00 0.01 0.07 0.16 0.33 0.63 0.86 0.93 1.02 0.98 0.76 0.61 0.60 0.61 0.58 0.61 0.69 0.81 0.73 0.61 0.63 0.67 0.62 0.53 0.46 0.40 0.34 0.31 0.33 0.33 0.32 0.33 0.36 0.36 0.34 0.31 0.29", "r²SCAN, half a hole": "0.00 0.00 0.00 0.00 0.02 0.07 0.14 0.24 0.46 0.70 0.80 0.92 1.12 1.10 0.86 0.75 0.73 0.69 0.67 0.69 0.83 0.92 0.82 0.79 0.85 0.84 0.77 0.69 0.59 0.48 0.41 0.41 0.39 0.36 0.37 0.42 0.45 0.42 0.36 0.34 0.35", "LAK, whole hole": "0.00 0.00 0.00 0.00 0.00 0.02 0.07 0.16 0.33 0.62 0.82 0.89 0.99 0.97 0.76 0.61 0.59 0.58 0.56 0.59 0.68 0.79 0.69 0.57 0.60 0.64 0.58 0.50 0.44 0.39 0.34 0.31 0.33 0.33 0.31 0.33 0.37 0.37 0.34 0.30 0.30"}, "peaks_in_eV_(and_Mb)": {"r²SCAN, whole hole": "534.2 (1.03), 538.6 (0.81), 540.5 (0.67), 546.3 (0.37)", "r²SCAN, half a hole": "534.2 (1.15), 538.4 (0.92), 540.2 (0.86), 546.0 (0.45)", "LAK, whole hole": "534.2 (1.01), 538.5 (0.79), 540.4 (0.64), 546.2 (0.37)"}, "edge_eV": {"r²SCAN, whole hole": 531.8, "r²SCAN, half a hole": 531.52, "LAK, whole hole": 531.81}, "mean_energy_eV": {"r²SCAN, whole hole": 538.44, "r²SCAN, half a hole": 538.53, "LAK, whole hole": 538.46}}, "change_from_the_perfect_film_eV": {"edge": {"r²SCAN, whole hole": -0.61, "r²SCAN, half a hole": -0.82, "LAK, whole hole": -0.66}, "mean energy": {"r²SCAN, whole hole": 0.01, "r²SCAN, half a hole": -0.22, "LAK, whole hole": 0.0}}, "run_times": ["r²SCAN ground state, with core levels and field gradients, in VASP, 2 runs (167 to 168 atoms): 637 to 842 s each on 16 vCPUs (AMD EPYC).", "r²SCAN single point with a core hole, and its absorption at that density, in VASP, 2 runs (167 to 168 atoms): 2,207 to 2,641 s each on 16 vCPUs (AMD EPYC).", "r²SCAN single point with half a core hole, and its absorption at that density, in VASP, 2 runs (167 to 168 atoms): 1,940 to 8,622 s each on 16 vCPUs (Intel Xeon).", "LAK single point with a core hole, and its absorption at that density, in VASP, 2 runs (167 to 168 atoms): 2,104 to 2,853 s each on 16 vCPUs (AMD EPYC).", "LAK ground state, with core levels and field gradients, in VASP, 2 runs (167 to 168 atoms): 495 to 777 s each on 16 vCPUs (Intel Xeon)."]}